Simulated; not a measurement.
{"formula": "NbRuGe", "space_group": "P-62m", "property": "relaxed structure and formation energy", "method": {"name": "r²SCAN", "program": "dft", "known_error": "On alloys and other crystals with few anions or none in our tests, it missed measured formation enthalpies by 0.05 eV per atom and volumes by 1.5% on average. Its competing phases and elements may have used any of our builds. Put on one zero, their energies agreed within 0.13 meV per atom in nine of ten, but about one magnetic run in fifty ended in another state."}, "notes": ["A learned potential took the relaxation's first steps, and DFT finished it. No distortion of lower symmetry was looked for, except any that an order of spins or orbitals brings, so the crystal may be unstable against one.", "The hull is built from a list of measured and predicted phases of these elements, in the same method. Most of those were relaxed by a learned potential and then loosely by DFT, which in a few left the potential's cell as it was.", "In our tests the cohesive energies of 22 transition metals missed by 0.4 eV per atom on average, and a compound carries its elements' errors in proportion.", "The states at the Fermi level are averaged over about 0.1 eV.", "A label such as Ge1 counts that element's sites, in the structure's order.", "The formation energy is relative to bcc Nb, hcp Ru and diamond Ge."], "values": {"formation_energy_eV_per_atom": -0.448, "energy_above_hull_meV_per_atom": 24, "cohesive_energy_eV_per_atom": 5.98, "band_gap_eV": 0.0, "states_at_fermi_level_per_eV_per_atom": 0.75, "unenhanced_sommerfeld_coefficient_mJ_per_K2_per_mol_of_atoms": 1.77, "density_g_per_cm3": 9.58, "volume_Å3_per_atom": 15.4, "magnetic_order": "none", "dimensions_of_bonding": 3, "is_polar": false, "nearest_neighbours_Å": {"Ru–Ge": 2.49, "Nb–Ge": 2.72}, "neighbours": {"Nb": "5 Ge (4 at 2.72 and 1 at 2.73 Å), 6 Ru (2 at 2.88 and 4 at 3.04 Å) and 4 Nb at 3.36 Å", "Ru": "4 Ge at 2.49 Å, 2 Ru at 2.76 Å and 6 Nb (2 at 2.88 and 4 at 3.04 Å)", "Ge1": "6 Ru at 2.49 Å and 3 Nb at 2.73 Å", "Ge2": "3 Ru at 2.49 Å and 6 Nb at 2.72 Å"}, "shortest_distances_of_other_pairs_Å": {"Ge–Ge": 3.74}, "lowest_mixture_of_other_formulas": [{"formula": "Nb2Ru3Ge2", "space_group": "R3m", "share_of_atoms": 0.694, "formation_energy_eV_per_atom": -0.464, "structure_is_from": "OQMD"}, {"formula": "Nb5Ge3", "space_group": "I4/mcm", "share_of_atoms": 0.216, "formation_energy_eV_per_atom": -0.555, "structure_is_from": "Alexandria"}, {"formula": "Ru2Ge3", "space_group": "Pbcn", "share_of_atoms": 0.09, "formation_energy_eV_per_atom": -0.326, "structure_is_from": "the Materials Project"}], "energy_above_that_mixture_meV_per_atom": 23}, "structure": {"cell": {"a": 6.475, "c": 3.818}, "sites": [["Nb", "3f", 0.421, 0, 0], ["Ru", "3g", 0.754, 0, 0.5], ["Ge", "1a", 0, 0, 0], ["Ge", "2d", "1/3", "2/3", 0.5]], "relaxed_in": "r²SCAN", "before_relaxation": {"source": "a calculated one from the Alexandria database", "space_group": "P-62m", "cell": {"a": 6.523, "c": 3.848}, "sites": [["Nb", "3f", 0.4201, 0, 0], ["Ru", "3g", 0.7541, 0, 0.5], ["Ge", "1a", 0, 0, 0], ["Ge", "2d", "1/3", "2/3", 0.5]]}}, "notes_on_the_results": {"notes": ["The crystal lies 24 meV per atom above another structure of this formula, one built by analogy with a form of NbRuSi, in space group Ima2. That structure has a formation energy of −0.472 eV per atom and 15.3 Å³ per atom, and is listed with 18 atoms in its primitive cell. On its own mesh of k-points, that structure's gap is zero in r²SCAN.", "No lower state came from starting with parallel or opposed spins."]}, "run_times": {"relaxation_and_ground_state": ["The learned potential PET-MAD, first guess at the structure, which DFT may not use (9 atoms): 11 s on 4 vCPUs (AMD EPYC).", "r²SCAN single point, 12 runs: from 11 s (9 atoms, 324 k-points, light settings) to 69 s (18 atoms, 180 k-points, spin-polarised, light settings) on 4 vCPUs (Intel Xeon), summing to 7.3 min.", "r²SCAN single point, 5 runs (18 atoms, spin-polarised, light settings): from 20 s (180 k-points) to 30 s (162 k-points) on 16 vCPUs (Intel Xeon), summing to 2.0 min.", "r²SCAN relaxation (9 atoms, 360 k-points, 6 steps): 21 s on 4 vCPUs (Intel Xeon).", "r²SCAN single point with band energies (9 atoms, 360 k-points, bands at 144 k-points): 32 s on 4 vCPUs (Intel Xeon).", "Together these used 66 vCPU-minutes."]}}